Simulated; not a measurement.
{"title": "Ligand exchange on a hydrogen-ended face, on Si₀.₅Ge₀.₅(100)-(2×1), with one H on each dimer atom: InMe₃ binds at Si–H and loses Me as CH₄", "sort": "ligand exchange on a hydrogen-ended face", "process": "Steps of this sort occur in a precursor's half-cycle of atomic layer deposition. These molecules and this surface are one of many combinations that were calculated for comparison, and need not be a working process.", "equation": "Si–H* + InMe₃ → Si–InMe₂* + CH₄", "notation": "A star marks what is bound to the surface. Me is methyl.", "surface": "Si₀.₅Ge₀.₅(100)-(2×1), with one H on each dimer atom", "molecules": ["InMe₃, trimethylindium (TMIn)", "CH₄, methane"], "series": [{"series": "on several surfaces: InMe₃ binds at X–H and loses Me as CH₄", "what_changes": "the surface", "here": "Si₀.₅Ge₀.₅(100)-(2×1), with one H on each dimer atom"}, {"series": "on Si₀.₅Ge₀.₅(100)-(2×1), with one H on each dimer atom: MMe₃ binds at Si–H and loses Me as CH₄", "what_changes": "the central atom M", "here": "In"}], "method": {"slab": "The slab was cut from the bulk crystal, with 7 atomic layers and an H-capped back. The lowest 2 layers and their H are held. The cell has r²SCAN+rVV10's own lattice constants. The alloy is one random arrangement, with each layer half Ge and every dimer Si–Ge, whereas Ge gathers at a real face. For this record DFT relaxed all but the 32 held atoms of the slab's 80 (Ge₂₈Si₂₈H₂₄), in a periodic cell of 11.07 by 11.07 Å at 90° (1.22 nm²) that is 27.5 Å high.", "dft": "Plane-wave PAW DFT in our DFT code, with a cutoff of 510 eV (around which the plane waves fade out), a 2×2 mesh of k-points shifted from Γ by 0.5 and 0.5 of a step, Gaussian smearing of 0.01 eV and a dipole correction. Each gas is one molecule in a box, at the same cutoff. Structures were converged on r²SCAN+rVV10's own forces, to 0.03 eV/Å unless a doubt says otherwise, by our optimiser, in which a learned potential only chooses the next point. Each energy is then a single point with a search for lower electronic states, magnetic ones included. The values in HSE06-D3(BJ), rev-vdW-DF2, RPBE and ωB97M-V are such single points on r²SCAN+rVV10's structures, and not those methods' own minima or saddles. RPBE has no dispersion term, so can put a state that dispersion binds, as it does a large adsorbed molecule, far too high.", "search": "Paths were searched with the potential PET-MAD (PET-MAD-S 1.6, learned from r²SCAN without spin), with D3(BJ) added. From 6 choices of reacting atoms it relaxed 275 poses with the bonds half made, tried to climb from 33 of them to saddles, and drove the bonds from 20 other starts, and found 21 paths, repeats included. The choices were of these sorts: at a SiH bonded to three Ge, with that group's own hydrogen; at a SiH bonded to two Ge and one Si, with that group's own hydrogen; at a SiH bonded to one Ge and two Si, with that group's own hydrogen. A second learned potential made 162 further searches for saddles and relaxed 200 poses of the adsorbed gas. 9 of the lowest paths were then tried in DFT. The record gives one that runs downhill from the gas if there is one, and otherwise the lowest, preferring those without side reactions. Each saddle has a negative curvature in DFT, and was followed down on both sides. A lower path, or another reaction altogether, may exist. Any barrier between the gas and the path's start wasn't searched for in DFT.", "clusters": "A value “on a cluster” is the slab's in ωB97M-V, plus the named method's less ωB97M-V's on C3H19GeInSi3, which is cut from each structure around the reacting atoms, with H on its 8 cut bonds. A gas is its own cluster. Those runs are our DFT code's, all-electron and scalar-relativistic, with the functionals in x2c-TZVPPall with added diffuse functions, and with no counterpoise correction. CCSD(T) is on restricted Hartree–Fock orbitals, with a frozen core and frozen natural orbitals, in x2c-TZVPPall, and MP2 adds the step to x2c-QZVPPall with diffuse functions, without extrapolating. Whatever the cluster leaves out, such as most of a molecule's binding by dispersion, stays the hybrid's. As a test of the cut, the change from r²SCAN+rVV10 to ωB97M-V in the barrier differs by 0.00 eV between cluster and slab, or 0% of that value.", "zero_point_terms": "They are harmonic, from the vibrations of 19 atoms at and around the reacting bonds, with all the others held. Each is for r²SCAN+rVV10's own states, and needn't suit a method whose value is between others.", "warnings": "The optimiser's points go through the program's interface for dynamics, which can warn of a trajectory's energy whenever the search jumps to an unrelated structure. A real change of electronic state at a given structure shows against its single point, and is then listed as a doubt."}, "known_errors": ["This sort of step hasn't been checked against measurements. Where 17 of our saddles' energies from the gas were set against experiments, mostly for small molecules on silicon and metals, r²SCAN+rVV10 was off by 0.38 eV on average (70% of their mean size), and too low in 16. On the same structures the error was 0.30 eV (55%) in rev-vdW-DF2, 0.28 eV (51%) in RPBE.", "In 97 random steps of this kind, searched with one potential, a second search with twice the tries found a path more than 0.1 eV lower, or one with no barrier, in 16, where barriers averaged 0.9 eV. Three slower ones hadn't ended, and neither search can find a mechanism that wasn't among its routes.", "On our structures, mostly of non-metals, VASP's single points repeated 133 of r²SCAN+rVV10's barriers to 0.008 eV on average (1% of their mean size), and 159 reaction energies to 0.012 eV (1%). A finer k-mesh moved such values by under 0.01 eV on average (under 1%), and by 0.17 eV at most.", "Energies are electronic ones, extrapolated to no smearing, with no zero-point, thermal or entropy terms and no spin–orbit coupling. They hold for this slab and coverage, and the slab's size wasn't varied for this case."], "reacting_bonds": {"site_and_mechanism": "at a SiH bonded to one Ge and two Si, with that group's own hydrogen", "bonds_to_form": ["H79–C86", "In81–Si55"], "bonds_to_break": ["Si55–H79", "In81–C86"]}, "outcome": "One saddle was found on the path.", "values": [{"quantity": "barrier", "definition": "The energy of the saddle less that of the path's start.", "eV": {"r²SCAN+rVV10": 1.03, "CCSD(T) on a cluster": 1.32, "HSE06-D3(BJ)": 1.08, "rev-vdW-DF2": 1.01, "RPBE": 1.2, "ωB97M-V": 1.37}, "agreement": "The slab's 4 methods with dispersion span 0.36 eV, or 35% of r²SCAN+rVV10's value.", "zero_point_term_to_add_eV": {"r²SCAN+rVV10": -0.03}}, {"quantity": "saddle's energy from the gas", "definition": "The energy of the saddle less that of the reactants apart. It's negative where the saddle lies below the gas's level.", "eV": {"r²SCAN+rVV10": 0.5, "CCSD(T) on a cluster": 0.72, "HSE06-D3(BJ)": 0.42, "rev-vdW-DF2": 0.55, "RPBE": 1.53, "ωB97M-V": 0.8}, "agreement": "The slab's 4 methods with dispersion agree on the sign, and span 0.38 eV, or 76% of r²SCAN+rVV10's value. RPBE, without dispersion, has the same sign as r²SCAN+rVV10.", "zero_point_term_to_add_eV": {"r²SCAN+rVV10": 0.01}}, {"quantity": "reverse barrier", "definition": "The energy of the saddle less that of the path's end.", "eV": {"r²SCAN+rVV10": 1.93, "CCSD(T) on a cluster": 2.13, "HSE06-D3(BJ)": 2.02, "rev-vdW-DF2": 1.9, "RPBE": 2.21, "ωB97M-V": 2.17}, "agreement": "The slab's 4 methods with dispersion span 0.27 eV, or 14% of r²SCAN+rVV10's value.", "zero_point_term_to_add_eV": {"r²SCAN+rVV10": -0.12}}, {"quantity": "largest rise", "definition": "Each method's own largest rise from one state to a later one, between the reactants and the products, among the states that it calculated. In r²SCAN+rVV10 it's from the path's start to the saddle.", "eV": {"r²SCAN+rVV10": 1.03, "CCSD(T) on a cluster": 1.32, "HSE06-D3(BJ)": 1.08, "rev-vdW-DF2": 1.01, "RPBE": 1.53, "ωB97M-V": 1.37}, "agreement": "The slab's 4 methods with dispersion span 0.36 eV, or 35% of r²SCAN+rVV10's value.", "zero_point_term_to_add_eV": {"r²SCAN+rVV10": -0.03}}, {"quantity": "adsorption energy", "definition": "The energy of the path's start less that of the reactants apart. It's negative where the gas binds, before it reacts. Only places near the reacting sites were searched.", "eV": {"r²SCAN+rVV10": -0.53, "CCSD(T) on a cluster": -0.59, "HSE06-D3(BJ)": -0.66, "rev-vdW-DF2": -0.46, "RPBE": 0.34, "ωB97M-V": -0.58}, "agreement": "The slab's 4 methods with dispersion agree on the sign, and span 0.20 eV, or 38% of r²SCAN+rVV10's value. RPBE, without dispersion, has the opposite sign to r²SCAN+rVV10.", "zero_point_term_to_add_eV": {"r²SCAN+rVV10": 0.04}}, {"quantity": "reaction energy", "definition": "The energy of the products apart less that of the reactants apart. It's negative where the step releases energy. The surface after was relaxed from this path's end, and may not be in its lowest form.", "eV": {"r²SCAN+rVV10": -1.26, "CCSD(T) on a cluster": -1.24, "HSE06-D3(BJ)": -1.43, "rev-vdW-DF2": -1.23, "RPBE": -0.75, "ωB97M-V": -1.19}, "agreement": "The slab's 4 methods with dispersion agree on the sign, and span 0.24 eV, or 19% of r²SCAN+rVV10's value. RPBE, without dispersion, has the same sign as r²SCAN+rVV10.", "zero_point_term_to_add_eV": {"r²SCAN+rVV10": 0.09}}, {"quantity": "reaction energy before anything leaves", "definition": "The energy of the path's end less that of the reactants apart.", "eV": {"r²SCAN+rVV10": -1.43, "CCSD(T) on a cluster": -1.4, "HSE06-D3(BJ)": -1.59, "rev-vdW-DF2": -1.35, "RPBE": -0.68, "ωB97M-V": -1.37}, "agreement": "The slab's 4 methods with dispersion agree on the sign, and span 0.24 eV, or 17% of r²SCAN+rVV10's value. RPBE, without dispersion, has the same sign as r²SCAN+rVV10.", "zero_point_term_to_add_eV": {"r²SCAN+rVV10": 0.13}}, {"quantity": "desorption energy of what leaves", "definition": "The energy of the products apart less that of the path's end. It includes the surface's relaxation afterwards, and no barrier to it was searched for.", "eV": {"r²SCAN+rVV10": 0.17, "CCSD(T) on a cluster": 0.16, "HSE06-D3(BJ)": 0.16, "rev-vdW-DF2": 0.13, "RPBE": -0.07, "ωB97M-V": 0.17}, "agreement": "The slab's 4 methods with dispersion agree on the sign, and span 0.04 eV, or 24% of r²SCAN+rVV10's value. RPBE, without dispersion, has the opposite sign to r²SCAN+rVV10.", "zero_point_term_to_add_eV": {"r²SCAN+rVV10": -0.03}}], "rate_constants": {"about": "log₁₀ of rates in s⁻¹ over one saddle at one site, by harmonic transition-state theory. Each takes its method's energies, and r²SCAN+rVV10's quantum vibrations of the atoms that the zero-point terms cover, with those under 50 cm⁻¹ raised to that. The spread is that of the methods with dispersion. It isn't the whole error, since tunnelling, other paths, anharmonic motion and the other atoms' entropy are left out. None is given where a barrier is too low for the theory, or from a molecule that the method binds by under 3kT. They haven't been checked against measurements, and aren't rates of growth or etching.", "tables": [{"of": "From the gas over the saddle. It's for a free site and an ideal gas at 1 Torr, and holds while adsorbed molecules mostly desorb again. None is given where they would mostly fill the site.", "rates": [{"celsius": 100, "log10_per_second": {"r²SCAN+rVV10": -7.6, "CCSD(T) on a cluster": -10.5, "HSE06-D3(BJ)": -6.5, "rev-vdW-DF2": -8.2, "RPBE": -21.5, "ωB97M-V": -11.5}, "spread_in_decades": 5.0}, {"celsius": 200, "log10_per_second": {"r²SCAN+rVV10": -6.0, "CCSD(T) on a cluster": -8.3, "HSE06-D3(BJ)": -5.1, "rev-vdW-DF2": -6.5, "RPBE": -17.0, "ωB97M-V": -9.1}, "spread_in_decades": 4.0}, {"celsius": 300, "log10_per_second": {"r²SCAN+rVV10": -4.9, "CCSD(T) on a cluster": -6.9, "HSE06-D3(BJ)": -4.2, "rev-vdW-DF2": -5.4, "RPBE": -14.0, "ωB97M-V": -7.5}, "spread_in_decades": 3.3}, {"celsius": 400, "log10_per_second": {"r²SCAN+rVV10": -4.2, "CCSD(T) on a cluster": -5.8, "HSE06-D3(BJ)": -3.6, "rev-vdW-DF2": -4.5, "RPBE": -11.9, "ωB97M-V": -6.4}, "spread_in_decades": 2.8}]}, {"of": "From the path's start over the saddle. The molecule can desorb instead, so this doesn't rank gases by how readily they react.", "rates": [{"celsius": 100, "log10_per_second": {"r²SCAN+rVV10": -1.1, "CCSD(T) on a cluster": -5.0, "HSE06-D3(BJ)": -1.8, "rev-vdW-DF2": -0.9, "RPBE": null, "ωB97M-V": -5.8}, "spread_in_decades": 4.9}, {"celsius": 200, "log10_per_second": {"r²SCAN+rVV10": 1.7, "CCSD(T) on a cluster": -1.3, "HSE06-D3(BJ)": 1.2, "rev-vdW-DF2": 2.0, "RPBE": null, "ωB97M-V": -1.9}, "spread_in_decades": 3.9}, {"celsius": 300, "log10_per_second": {"r²SCAN+rVV10": 3.6, "CCSD(T) on a cluster": 1.1, "HSE06-D3(BJ)": 3.2, "rev-vdW-DF2": 3.8, "RPBE": null, "ωB97M-V": 0.6}, "spread_in_decades": 3.2}, {"celsius": 400, "log10_per_second": {"r²SCAN+rVV10": 4.9, "CCSD(T) on a cluster": 2.8, "HSE06-D3(BJ)": 4.6, "rev-vdW-DF2": 5.1, "RPBE": null, "ωB97M-V": 2.4}, "spread_in_decades": 2.7}]}, {"of": "Backwards from the path's end over the saddle. The molecule can desorb instead, so this doesn't rank gases by how readily they react.", "rates": [{"celsius": 100, "log10_per_second": {"r²SCAN+rVV10": -13.7, "CCSD(T) on a cluster": -16.3, "HSE06-D3(BJ)": -14.8, "rev-vdW-DF2": null, "RPBE": null, "ωB97M-V": -16.8}}, {"celsius": 200, "log10_per_second": {"r²SCAN+rVV10": -8.6, "CCSD(T) on a cluster": -10.6, "HSE06-D3(BJ)": -9.4, "rev-vdW-DF2": null, "RPBE": null, "ωB97M-V": -11.0}}]}]}, "notes": ["A separate search over sites and conformers found no product of this equation alone that lies more than 0.05 eV below this path's."], "states": {"about": "All of these are r²SCAN+rVV10's, unless a key names another method. An atom's number is its place in the cell, and a bonded neighbour is any atom within about 1.3 times the sum of the covalent radii, which at a saddle can be a mere contact. Energies count from the surface before the step, with any arriving gas far away. An imaginary wavenumber is from DFT's curvature along a direction that the optimiser's model gave, so its size is a lower limit. Stiff vibrations are the harmonic ones above 1300 cm⁻¹, of the atoms around the reacting bonds alone. Bader's charges are left out where their basins were doubtful, and on a slab with covalent bonds between like atoms, where their signs can mislead. Löwdin's are on another scale, and are too positive by the electrons that their orbitals miss, as their mean shows. A slab's gap and edges are those of the whole thin slab at its k-points, surface states and underside included, so they aren't the material's own. Those points omit Γ, so they can overstate even the slab's gap, and serve only to compare states. Where a molecule has no bound empty level, its LUMO is a state of its box. The dipole is the whole cell's, and is positive where its positive end is on top.", "in_order": [{"state": "the surface before the step", "is": "a minimum", "lengths_Å": {"Si55–H79": 1.49}, "stiff_vibrations_per_cm": [2057, 2159], "bonded_neighbours_Å": {"Si55": "H79 1.49, Si47 2.35, Si48 2.36, Ge54 2.45", "H79": "Si55 1.49"}, "loewdin_charges_e": {"Si55": 0.17, "H79": -0.04, "mean of all atoms": 0.03}, "gap_eV": {"r²SCAN+rVV10": 1.68, "HSE06-D3(BJ)": 2.07}, "band_edges_from_the_vacuum_eV": {"r²SCAN+rVV10": {"highest_filled": -5.06, "lowest_empty": -3.38}, "HSE06-D3(BJ)": {"highest_filled": -5.27, "lowest_empty": -3.2}}, "dipole_e_Å": 0.01}, {"state": "the arriving gas", "is": "a molecule of InC₃H₉", "lengths_Å": {"In81–C86": 2.17}, "bonded_neighbours_Å": {"In81": "C82 2.17, C86 2.17, C90 2.17", "C86": "H87 1.09, H88 1.09, H89 1.09, In81 2.17"}, "loewdin_charges_e": {"In81": 1.01, "C86": -0.81, "mean of all atoms": 0.03}, "homo_lumo_gap_eV": {"r²SCAN+rVV10": 4.75, "HSE06-D3(BJ)": 5.39}}, {"state": "the path's start", "is": "a minimum", "energy_eV": -0.53, "lengths_Å": {"H79–C86": 3.06, "In81–Si55": 3.67, "Si55–H79": 1.51, "In81–C86": 2.17}, "bonded_neighbours_Å": {"Si55": "H79 1.51, Si47 2.35, Si48 2.36, Ge54 2.44", "H79": "Si55 1.51", "In81": "C86 2.17, C82 2.18, C90 2.18", "C86": "H88 1.09, H87 1.09, H89 1.09, In81 2.17"}, "loewdin_charges_e": {"Si55": 0.21, "H79": -0.1, "In81": 0.91, "C86": -0.8, "mean of all atoms": 0.03}, "gap_eV": {"r²SCAN+rVV10": 1.66, "HSE06-D3(BJ)": 2.06}, "dipole_e_Å": -0.07}, {"state": "the saddle", "is": "a saddle", "energy_eV": 0.5, "lengths_Å": {"H79–C86": 1.61, "In81–Si55": 2.95, "Si55–H79": 1.81, "In81–C86": 2.39}, "angles_deg": {"Si55–H79–C86": 171, "In81–C86–H79": 54, "H79–Si55–In81": 40, "C86–In81–Si55": 78}, "imaginary_wavenumber_per_cm": 1147, "bonded_neighbours_Å": {"Si55": "H79 1.81, Si47 2.35, Si48 2.36, Ge54 2.47, In81 2.95", "H79": "Si55 1.81, In81 1.94", "In81": "H79 1.94, C82 2.14, C90 2.14, C86 2.39, Si55 2.95", "C86": "H87 1.09, H88 1.09, H89 1.10, In81 2.39"}, "loewdin_charges_e": {"Si55": -0.05, "H79": 0.11, "In81": 0.85, "C86": -0.75, "mean of all atoms": 0.03}, "gap_eV": {"r²SCAN+rVV10": 1.68, "HSE06-D3(BJ)": 2.07}, "dipole_e_Å": 0.25}, {"state": "the path's end", "is": "a minimum", "energy_eV": -1.43, "lengths_Å": {"H79–C86": 1.09, "In81–Si55": 2.61, "Si55–H79": 3.39, "In81–C86": 3.23}, "bonded_neighbours_Å": {"Si55": "Si47 2.35, Si48 2.36, Ge54 2.48, In81 2.61", "H79": "C86 1.09", "In81": "C82 2.17, C90 2.17, Si55 2.61", "C86": "H88 1.09, H87 1.09, H89 1.09, H79 1.09"}, "loewdin_charges_e": {"Si55": -0.09, "H79": 0.19, "In81": 0.73, "C86": -0.63, "mean of all atoms": 0.03}, "gap_eV": {"r²SCAN+rVV10": 1.67, "HSE06-D3(BJ)": 2.07}, "dipole_e_Å": 0.27}, {"state": "the surface after the step", "is": "a minimum", "lengths_Å": {"In81–Si55": 2.61}, "bonded_neighbours_Å": {"Si55": "Si47 2.35, Si48 2.36, Ge54 2.48, In81 2.61", "In81": "C82 2.16, C90 2.17, Si55 2.61"}, "loewdin_charges_e": {"Si55": -0.09, "In81": 0.76, "mean of all atoms": 0.03}, "gap_eV": {"r²SCAN+rVV10": 1.67, "HSE06-D3(BJ)": 2.06}, "band_edges_from_the_vacuum_eV": {"r²SCAN+rVV10": {"highest_filled": -4.81, "lowest_empty": -3.14}, "HSE06-D3(BJ)": {"highest_filled": -5.02, "lowest_empty": -2.96}}, "dipole_e_Å": 0.18}, {"state": "the leaving gas", "is": "a molecule of CH₄", "lengths_Å": {"H79–C86": 1.09}, "bonded_neighbours_Å": {"H79": "C86 1.09", "C86": "H88 1.09, H87 1.09, H89 1.09, H79 1.09"}, "loewdin_charges_e": {"H79": 0.21, "C86": -0.65, "mean of all atoms": 0.04}, "homo_lumo_gap_eV": {"r²SCAN+rVV10": 9.74, "HSE06-D3(BJ)": 10.18}}]}, "structures": {"about": "Positions in Å of the reacting groups and the atoms that hold them, with the vacuum along +z. The slab is periodic in its plane, so two bonded atoms may be printed a cell apart. The minima and saddles are r²SCAN+rVV10's.", "the path's start": "Si47 -1.30 9.60 13.92; Si48 1.47 12.36 13.82; Ge54 2.29 8.85 15.10; Si55 0.54 10.56 15.02; H79 0.26 10.93 16.45; In81 -0.82 11.86 18.18; C82 -0.14 13.86 17.67; H83 -0.85 14.61 18.02; H84 -0.07 13.96 16.58; H85 0.84 14.08 18.09; C86 0.37 10.60 19.49; H87 1.43 10.78 19.35; H88 0.16 9.54 19.31; H89 0.13 10.82 20.54; C90 -2.80 11.21 17.54; H91 -3.05 10.23 17.94; H92 -3.56 11.93 17.85; H93 -2.83 11.15 16.45", "the saddle": "Si47 -1.27 9.62 13.92; Si48 1.45 12.34 13.84; Ge54 2.25 8.89 15.11; Si55 0.48 10.62 15.14; H79 0.49 10.61 16.94; In81 -0.84 11.93 17.42; C82 0.09 13.86 17.56; H83 -0.58 14.55 18.08; H84 0.29 14.26 16.56; H85 1.03 13.78 18.10; C86 0.62 10.40 18.53; H87 1.70 10.54 18.48; H88 0.38 9.34 18.46; H89 0.29 10.76 19.52; C90 -2.78 11.02 17.47; H91 -2.73 10.08 18.02; H92 -3.48 11.69 17.95; H93 -3.13 10.82 16.46", "the path's end": "Si47 -1.27 9.62 13.89; Si48 1.45 12.34 13.81; Ge54 2.22 8.92 15.15; Si55 0.45 10.65 15.12; H79 1.07 10.02 18.40; In81 -0.64 11.77 17.20; C82 0.17 13.62 17.99; H83 -0.53 14.07 18.69; H84 0.37 14.32 17.18; H85 1.11 13.42 18.51; C86 0.92 10.09 19.48; H87 1.87 10.33 19.94; H88 0.55 9.13 19.84; H89 0.20 10.87 19.74; C90 -2.52 10.95 17.90; H91 -2.35 10.00 18.40; H92 -3.01 11.64 18.59; H93 -3.19 10.77 17.05"}, "run_times": ["search for the step's paths with the learned potential PET-MAD and D3(BJ) (93 atoms): 1,873 s on 16 vCPUs (Intel Xeon).", "first guesses at the step's saddles with the learned potential PET-MAD and D3(BJ) (93 atoms): 315 s on 16 vCPUs (AMD EPYC).", "searches for saddles and their ends with a learned potential, and not DFT, 3 runs (93 atoms): 20 to 75 s each on one shared H100.", "turning groups about their bonds, with no energies: 2 s on 4 vCPUs (AMD EPYC).", "relaxations with a learned potential, and not DFT, 2 runs (88 to 93 atoms): 16 to 17 s each on one shared H100.", "checks of the proposed structures with the learned potential PET-MAD and D3(BJ), 2 runs (93 atoms): 38 to 124 s each on 8 vCPUs (AMD EPYC).", "r²SCAN+rVV10 relaxation in our DFT code, with the learned potential PET-MAD choosing the steps, 10 runs (80 to 93 atoms): 61 to 390 s each on 16 vCPUs (AMD EPYC, Intel Xeon).", "r²SCAN+rVV10 single point in our DFT code, with a search for lower electronic states, 13 runs (80 to 93 atoms): 81 to 291 s each on 16 vCPUs (AMD EPYC, Intel Xeon).", "r²SCAN+rVV10 relaxation of a molecule in our DFT code, with the learned potential PET-MAD choosing the steps, 3 runs (5 to 13 atoms): 12 to 19 s each on 8 vCPUs (AMD EPYC).", "r²SCAN+rVV10 single point of a molecule in our DFT code, with a search for lower electronic states, 3 runs (5 to 13 atoms): 13 to 22 s each on 8 vCPUs (AMD EPYC).", "r²SCAN+rVV10 search for saddles and their ends in our DFT code, with the learned potential PET-MAD choosing the steps (93 atoms): 1,903 s on 16 vCPUs (AMD EPYC).", "search for the lowest product with the learned potential PET-MAD and D3(BJ) (93 atoms): 226 s on 16 vCPUs (Intel Xeon).", "rev-vdW-DF2 single point of a molecule in our DFT code, with a search for lower electronic states, 2 runs (5 to 13 atoms): 30 to 43 s each on 8 vCPUs (AMD EPYC, Intel Xeon).", "RPBE single point of a molecule in our DFT code, with a search for lower electronic states, 2 runs (5 to 13 atoms): 5 to 18 s each on 8 vCPUs (AMD EPYC).", "HSE06-D3(BJ) single point of a molecule in our DFT code, with a search for lower electronic states, 2 runs (5 to 13 atoms): 11 to 39 s each on 8 vCPUs (AMD EPYC).", "ωB97M-V single point of a molecule in our DFT code, with a search for lower electronic states, 2 runs (5 to 13 atoms): 93 to 97 s each on 8 vCPUs (AMD EPYC, Intel Xeon).", "rev-vdW-DF2 single point in our DFT code, with a search for lower electronic states (80 atoms): 52 s on 16 vCPUs (AMD EPYC).", "RPBE single point in our DFT code, with a search for lower electronic states (80 atoms): 60 s on 16 vCPUs (AMD EPYC).", "HSE06-D3(BJ) single point in our DFT code, with a search for lower electronic states (80 atoms): 22 s on one H200.", "ωB97M-V single point in our DFT code, with a search for lower electronic states (80 atoms): 41 s on one H200.", "rev-vdW-DF2 single points on 4 structures in our DFT code, with a search for lower electronic states (93 atoms): 465 s on 16 vCPUs (AMD EPYC).", "RPBE single points on 4 structures in our DFT code, with a search for lower electronic states (93 atoms): 346 s on 16 vCPUs (AMD EPYC).", "HSE06-D3(BJ) single points on 4 structures in our DFT code, with a search for lower electronic states (93 atoms): 2,768 s on 16 vCPUs (AMD EPYC).", "ωB97M-V single points on 4 structures in our DFT code, with a search for lower electronic states (93 atoms): 9,440 s on 16 vCPUs (AMD EPYC).", "r²SCAN+rVV10 force constants by finite differences in our DFT code, 5 runs (80 to 93 atoms): 302 to 4,535 s each on 16 vCPUs (AMD EPYC, Intel Xeon).", "r²SCAN+rVV10 force constants by finite differences in our DFT code, 2 runs (5 to 13 atoms): 176 to 418 s each on 8 vCPUs (AMD EPYC, Intel Xeon).", "single points of a molecule or a capped cluster in HSE06-D3(BJ), ωB97M-V, r²SCAN+rVV10, in a triple-zeta basis, in our DFT code, 7 runs (5 to 27 atoms): 3 to 64 s each on 8 vCPUs (AMD EPYC, AMD EPYC 9755, Intel Xeon).", "CCSD(T) of a molecule or a capped cluster in a triple-zeta basis, with MP2 in a quadruple-zeta one, in our DFT code, 3 runs (5 to 14 atoms): 10 to 89 s each on 8 vCPUs (AMD EPYC, Intel Xeon).", "CCSD(T) of a molecule or a capped cluster in a triple-zeta basis, with MP2 in a quadruple-zeta one, in our DFT code, 3 runs (27 atoms): 142 to 185 s each on 32 vCPUs (AMD EPYC 9755).", "CCSD(T) of a molecule or a capped cluster in a triple-zeta basis, with MP2 in a quadruple-zeta one, in our DFT code (22 atoms): 188 s on 16 vCPUs (AMD EPYC)."]}